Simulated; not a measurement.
{"title": "F₂ breaking the Ge–Ge back bond of (*Ge)(*Si)GeF₂, on Si₀.₅Ge₀.₅(100)-(2×1), with one F on each dimer atom (after 1 F₂), at site 5", "sort": "cleavage of a back bond", "process": "chemical etching, by neutral molecules or atoms in a vacuum, with no ions, light or solvent", "equation": "(*Ge)(*Si)GeF₂ + F₂(g) → (*Si)GeF₃ + *GeF", "notation": "A star marks an atom that is bound to the rest of the solid, a dot a dangling bond, and (g) one molecule or atom in the gas.", "surface": "Si₀.₅Ge₀.₅(100)-(2×1), with one F on each dimer atom. It was made from the H-ended face, with F in place of each H. The surface had already been through (*Ge)(*Si)(*SiF)GeF + F₂(g) → (*Ge)(*Si)GeF₂ + *SiF₂. Each earlier step gave the lowest such product that a search found, whatever its barrier.", "molecules": ["F₂, fluorine"], "series": [{"series": "A molecule breaks one of a surface atom's bonds (the proton's relay: none; the surface: Si₀.₅Ge₀.₅(100)-(2×1), with one F on each dimer atom; the site: 5; the bond: to *Ge (a back bond); the atom's end groups: F₂; the atom's bonds to the solid: 2; the earlier steps: 1 × F₂)", "what_changes": "the etchant", "here": "F₂"}, {"series": "A molecule breaks one of a surface atom's bonds (the etchant: F₂; the proton's relay: none; the surface: Si₀.₅Ge₀.₅(100)-(2×1), with one F on each dimer atom; the site: 5; the atom's end groups: F₂; the atom's bonds to the solid: 2; the earlier steps: 1 × F₂; the kind of bond: one to the solid)", "what_changes": "the bond", "here": "to *Ge (a back bond)"}, {"series": "A molecule breaks one of a surface atom's bonds (the etchant: F₂; the proton's relay: none; the atom's end groups: F₂; the atom's bonds to the solid: 2; the earlier steps: 1 × F₂; the kind of bond: one to the solid)", "what_changes": "the surface and its site, and where an atom has unlike bonds the one that breaks", "here": "Si₀.₅Ge₀.₅(100)-(2×1), with one F on each dimer atom; site 5; (*Ge)(*Si)GeF₂; bond to *Ge (a back bond)"}, {"series": "A molecule breaks one of a surface atom's bonds (the etchant: F₂; the proton's relay: none; the surface: Si₀.₅Ge₀.₅(100)-(2×1), with one F on each dimer atom; the site: 5; the atom's end groups at first: F; the kind of bond: one to the solid; the earlier steps' gas: F₂)", "what_changes": "the number of earlier steps on that atom, and where an atom has unlike bonds the one that breaks", "here": "1, (*Ge)(*Si)GeF₂, bond to *Ge (a back bond)"}, {"series": "A molecule breaks one of a surface atom's bonds (the etchant: X₂; the proton's relay: none; the surface: Si₀.₅Ge₀.₅(100)-(2×1), with one X on each dimer atom; the site: atom 54, (*Ge)(*Si)GeX₂; the bond: to *Ge (a back bond); the atom's end groups: X₂; the atom's bonds to the solid: 2; the earlier steps: 1 × X₂)", "what_changes": "the halogen X", "here": "F"}], "method": {"slab": "The slab was cut from the bulk crystal, with 7 atomic layers and an H-capped back. The lowest 2 layers and their H are held. For this record DFT relaxed all but the 32 held atoms of the slab's 82 (Ge₂₈Si₂₈H₁₆F₁₀), in a periodic cell of 11.07 by 11.07 Å at 90° (1.22 nm²) that is 25 Å high. The cell's sides and the held atoms' places were set beforehand, with our DFT code, another plane-wave PAW code.", "dft": "Plane-wave PAW DFT in VASP 6.6.1, with a cutoff of 500 eV, a 2×2 mesh of k-points shifted from Γ by 0.5 and 0.5 of a step, Gaussian smearing of 0.01 eV and a dipole correction. Each gas is one molecule in a box, at the same cutoff. The PAW datasets are VASP's F_GW_new, Ge_GW, Ge_d, H_GW and Si, whose projectors are applied in real space on slabs. Of an element's two, the one with the d shell as valence is for its atoms in the bonds that the search named, those that leave, those bound to N, O or F before the step, and a gas's. Structures were converged on r²SCAN+rVV10's own forces, to 0.03 eV/Å unless a doubt says otherwise, by our optimiser, in which a learned potential only chooses the next point. Each energy is then a single point from a fresh start, with its total moment held at a whole number. Where a closed shell on a slab had orbitals that polarise easily, or a narrow gap, a start with opposed moments was tried too, and a triplet if that won, if the gap was narrow or, in r²SCAN+rVV10, if one atom had filled and empty levels close together. A molecule with a small gap was tried at other total moments. Other methods began from r²SCAN+rVV10's moments, and on a slab kept an open shell's total. The lowest state is given, and that search can miss a lower one. The values in HSE06-D3(BJ), rev-vdW-DF2 and RPBE are such single points on r²SCAN+rVV10's structures, and not those methods' own minima or saddles. RPBE has no dispersion term, so can put a state that dispersion binds, as it does a large adsorbed molecule, far too high. Short launches in RPBE start each run, seed its spins, and print the charges of r²SCAN+rVV10's orbitals, which they then hold still. Their energies and forces, of which VASP can warn, aren't used. HSE06's exact exchange is on VASP's coarser grid (PRECFOCK = Fast), which by an estimate puts about 1% of such cases off by 0.02 to 0.05 eV, or over 10% of a small value.", "search": "Paths were searched with the potential PET-MAD (PET-MAD-S 1.6, learned from r²SCAN without spin), with D3(BJ) added. From 1 choice of reacting atoms it relaxed 80 poses with the bonds half made, tried to climb from 16 of them to saddles, and drove the bonds from 26 other starts, and found 0 paths. A path, or another reaction altogether, may exist. Beside those counts, a second search from 40 new starts, with another learned potential, offered DFT no further path. Paths that begin after some other reaction were refused. That was so for 35 of the first search's tries, so another reaction may come first. Products with no other broken bond were also sought from every side of the bond. A further try sought open lines along which to lead the etchant to the bond, but none looked promising in PET-MAD, so DFT followed none.", "zero_point_terms": "They are harmonic, from the vibrations of 10 atoms at and around the reacting bonds, with all the others held. DFT's are from central differences of 0.03 Å, which soften the turning of an X–H, so that a free H₂'s or HF's reads up to about 200i cm⁻¹. "}, "known_errors": ["Where 17 saddles from the same search were set against experiments, mostly for small molecules on silicon and metals, r²SCAN+rVV10's energy from the gas was off by 0.38 eV on average (70% of their mean size), and too low in 16. Against seven measured activation energies of eliminations from silanes, halodisilanes and germanes in the gas, r²SCAN+rVV10 with zero-point terms was off by 0.18 eV on average (8%), and missed our mark on the changes between like reactions (0.28 eV off, or about 100% of their mean size). On those molecules ωB97M-V (7%) and CCSD(T) (5%) met our marks. The highest step of one atom's removal didn't predict the measured activation energies of eight whole etches of Si and SiO₂, and missed our mark. Three of those, all by halogens or their atoms, had a stage for which no path to a stable product was found, and the other five were off by 0.8 eV on average (about 80%). These checks, and any counts of repeated searches, are from calculations in our DFT code, another code. The quickest 26 of 28 steps that were searched afresh in both codes had the same sort of outcome, though in one a search found only a part of the path. Their r²SCAN+rVV10 barriers and other energies differed by a mean 0.018 eV (under 2%), and by at most 0.05 eV but for two reaction energies (0.13 and 0.28 eV), whose searches probably found different products. The other 2 weren't compared.", "In a random 44 steps with a whole barrier, a harder search from another seed moved that by a mean 0.04 eV (3%), and lowered no highest saddle by over 0.05 eV, but in two it found only a barrier 0.3 or 0.5 eV (5 or 48%) higher. Of eight with a partial or stray path, it lowered one by 1.05 eV (75% of those barriers' mean). Of 11 with no barrier, it gave a saddle in one. ", "Energies are electronic ones, extrapolated to no smearing, with no zero-point, thermal or entropy terms and no spin–orbit coupling. They hold for this slab and coverage, and the slab's size wasn't varied for this case.", "A surface that earlier steps prepared may not be in its lowest form. "], "doubts": ["In this step both of the molecule's halves form new bonds. A step in which one atom is taken and the rest escapes as a radical wasn't searched, and may be easier.", "The alloy is one random arrangement, with each layer half Ge and every dimer Si–Ge, whereas Ge gathers at a real face."], "reacting_bonds": {"mechanism_searched": "The reacting Ge atom gains F, and the Ge atom from which it parts gains F.", "where_the_product's_search_began": "directly", "bonds_to_form": ["Ge54–F83", "Ge46–F84"], "bonds_to_break": ["F83–F84", "Ge54–Ge46"]}, "outcome": "No path for this step was found, so the barrier is unknown. The search ended thus: “The search with the potential found no path.” The product is the lowest that a separate search with the potential found, relaxed by DFT. That was the first search's, and a lower one was then found.", "values": [{"quantity": "barrier", "definition": "No path was found.", "eV": null}, {"quantity": "reaction energy", "definition": "The energy of the surface after the step less that of the reactants apart. It's negative where the step releases energy.", "eV": {"r²SCAN+rVV10": -6.02, "HSE06-D3(BJ)": -5.64, "rev-vdW-DF2": -5.61, "RPBE": -4.87}, "agreement": "The slab's 3 methods with dispersion agree on the sign, and span 0.41 eV, or 7% of r²SCAN+rVV10's value. RPBE, without dispersion, has the same sign as r²SCAN+rVV10.", "zero_point_term_to_add_eV": {"r²SCAN+rVV10": 0.06}}, {"quantity": "reaction energy to the lowest product found", "definition": "The same equation's energy, to the lowest product of a separate search over sites and conformers, which a learned potential proposed and DFT relaxed. No path to that product was calculated. This case's series take this value. Its route or site: directly. In it Ge46 is bonded to F84, Si53, Ge38 and Ge33; Ge54 is bonded to F81, F83, F78, F84 and Si43; F83 is bonded to Ge54; F84 is bonded to Ge46 and Ge54.", "eV": {"r²SCAN+rVV10": -6.18, "HSE06-D3(BJ)": -5.84, "rev-vdW-DF2": -5.77, "RPBE": -5.13}, "agreement": "The slab's 3 methods with dispersion agree on the sign, and span 0.41 eV, or 7% of r²SCAN+rVV10's value. RPBE, without dispersion, has the same sign as r²SCAN+rVV10."}], "states": {"about": "All of these are r²SCAN+rVV10's, unless a key names another method. An atom's number is its place in the cell, and a bonded neighbour is any atom within about 1.3 times the sum of the covalent radii, which at a saddle can be a mere contact. Energies count from the surface before the step, with any arriving gas far away. A slab's gap and edges are those of the whole thin slab at its k-points, surface states and underside included, so they aren't the material's own. Those points omit Γ, so they can overstate even the slab's gap, and serve only to compare states. Where a molecule has no bound empty level, its LUMO is a state of its box. The dipole is the whole cell's, and is positive where its positive end is on top. Bader's charges are left out where their basins were doubtful, and on a slab with covalent bonds between like atoms, where their signs can mislead. Hirshfeld's are on another scale, and are usually several times smaller. ", "in_order": [{"state": "the surface before the step", "is": "a minimum", "lengths_Å": {"Ge54–Ge46": 2.43}, "bonded_neighbours_Å": {"Ge46": "Si53 2.37, Ge54 2.43, Ge38 2.44, Ge33 2.46", "Ge54": "F81 1.72, F78 1.78, Si43 2.40, Ge46 2.43"}, "hirshfeld_charges_e": {"Ge46": -0.01, "Ge54": 0.36}, "gap_eV": {"r²SCAN+rVV10": 1.49, "HSE06-D3(BJ)": 1.91}, "band_edges_from_the_vacuum_eV": {"r²SCAN+rVV10": {"highest_filled": -7.05, "lowest_empty": -5.56}, "HSE06-D3(BJ)": {"highest_filled": -7.39, "lowest_empty": -5.48}}, "dipole_e_Å": -1.42}, {"state": "the arriving gas", "is": "a molecule of F₂", "lengths_Å": {"F83–F84": 1.4}, "bonded_neighbours_Å": {"F83": "F84 1.40", "F84": "F83 1.40"}, "hirshfeld_charges_e": {"F83": 0.0, "F84": 0.0}, "homo_lumo_gap_eV": {"r²SCAN+rVV10": 4.66, "HSE06-D3(BJ)": 7.13}}, {"state": "the surface after the step", "is": "a minimum", "energy_eV": -6.02, "lengths_Å": {"Ge54–F83": 1.77, "Ge46–F84": 1.86, "F83–F84": 2.47, "Ge54–Ge46": 3.51}, "bonded_neighbours_Å": {"Ge46": "F84 1.86, Si53 2.38, Ge33 2.41, Ge38 2.46", "Ge54": "F78 1.71, F81 1.77, F83 1.77, F84 2.15, Si43 2.38", "F83": "Ge54 1.77", "F84": "Ge46 1.86, Ge54 2.15"}, "hirshfeld_charges_e": {"Ge46": 0.16, "Ge54": 0.49, "F83": -0.19, "F84": -0.18}, "gap_eV": {"r²SCAN+rVV10": 1.65, "HSE06-D3(BJ)": 2.07}, "band_edges_from_the_vacuum_eV": {"r²SCAN+rVV10": {"highest_filled": -7.27, "lowest_empty": -5.62}, "HSE06-D3(BJ)": {"highest_filled": -7.64, "lowest_empty": -5.57}}, "dipole_e_Å": -1.53, "other_bonds_since_the_reactants": "Ge54–F84 formed"}]}, "structures": {"about": "Positions in Å of the reacting groups and the atoms that hold them, with the vacuum along +z. The minima and saddles are r²SCAN+rVV10's. The slab is periodic in its plane, so two bonded atoms may be printed a cell apart.", "the surface before the step": "Ge33 2.71 5.47 12.60; Ge38 0.01 8.35 12.44; Si43 4.16 9.80 13.84; Ge46 1.26 6.90 13.96; Si53 -0.56 6.02 15.20; Ge54 2.94 8.20 15.15; F78 4.19 6.96 15.31; F81 2.70 8.54 16.82", "the surface after the step": "Ge33 2.73 5.36 12.47; Ge38 0.05 8.39 12.49; Si43 4.22 9.85 13.85; Ge46 1.25 6.71 13.82; Si53 -0.55 6.02 15.21; Ge54 2.91 9.15 15.72; F78 3.39 8.25 17.08; F81 2.76 10.76 16.45; F83 1.16 8.96 15.50; F84 2.76 7.22 14.79"}, "run_times": ["r²SCAN+rVV10 relaxation in VASP, with the learned potential PET-MAD choosing the steps, 2 runs (80 atoms): 588 to 667 s each on 16 vCPUs (AMD EPYC).", "r²SCAN+rVV10 single point in VASP, after a rough start in RPBE, 15 runs (80 to 84 atoms): 288 to 542 s each on 32 vCPUs (AMD EPYC, Intel Xeon).", "search for the lowest product with the learned potential PET-MAD and D3(BJ), 2 runs (82 to 84 atoms): 222 to 332 s each on 16 vCPUs (AMD EPYC, Intel Xeon).", "r²SCAN+rVV10 relaxation of a molecule in VASP, with the learned potential PET-MAD choosing the steps (2 atoms): 123 s on 8 vCPUs (AMD EPYC).", "r²SCAN+rVV10 single point of a molecule in VASP, after a rough start in RPBE (2 atoms): 95 s on 8 vCPUs (AMD EPYC).", "r²SCAN+rVV10 relaxation in VASP, with the learned potential PET-MAD choosing the steps, 8 runs (82 to 84 atoms): 412 to 7,307 s each on 32 vCPUs (AMD EPYC, Intel Xeon).", "relaxations with the learned potential PET-MAD and D3(BJ) (82 atoms): 133 s on 8 vCPUs (AMD EPYC).", "search for the step's paths with the learned potential PET-MAD and D3(BJ), 2 runs (84 atoms): 490 to 3,973 s each on 16 vCPUs (AMD EPYC, Intel Xeon).", "starts for a second search with the learned potential PET-MAD and D3(BJ), 2 runs (84 atoms): 236 to 239 s each on 8 vCPUs (AMD EPYC, Intel Xeon).", "searches for saddles and their ends with a learned potential, and not DFT, 2 runs (84 atoms): 65 to 319 s each on one shared H100.", "rev-vdW-DF2 single point of a molecule in VASP, after a rough start in RPBE (2 atoms): 82 s on 8 vCPUs (AMD EPYC).", "RPBE single point of a molecule in VASP, after a rough start in RPBE (2 atoms): 48 s on 8 vCPUs (AMD EPYC).", "HSE06-D3(BJ) single point of a molecule in VASP, after a rough start in RPBE (2 atoms): 30 s on 8 vCPUs (AMD EPYC).", "rev-vdW-DF2 single point in VASP, after a rough start in RPBE, 8 runs (82 to 84 atoms): 226 to 2,151 s each on 16 vCPUs (AMD EPYC, Intel Xeon).", "RPBE single point in VASP, after a rough start in RPBE, 8 runs (82 to 84 atoms): 171 to 1,612 s each on 16 vCPUs (AMD EPYC, Intel Xeon).", "HSE06-D3(BJ) single point in VASP, after a rough start in RPBE, 8 runs (82 to 84 atoms): 1,139 to 5,350 s each on 32 vCPUs (AMD EPYC, Intel Xeon).", "r²SCAN+rVV10 force constants by finite differences in VASP, 8 runs (82 to 84 atoms): 3,263 to 13,431 s each on 32 vCPUs (AMD EPYC, Intel Xeon).", "r²SCAN+rVV10 force constants by finite differences in VASP (2 atoms): 323 s on 8 vCPUs (AMD EPYC).", "r²SCAN+rVV10 search for saddles and their ends in VASP, with the learned potential PET-MAD choosing the steps, 2 runs (84 atoms): 18,580 to 18,833 s each on 32 vCPUs (AMD EPYC, Intel Xeon).", "search for open lines to the bond with the learned potential PET-MAD and D3(BJ) (84 atoms): 410 s on 16 vCPUs (Intel Xeon).", "search for an intact product with the learned potential PET-MAD and D3(BJ) (84 atoms): 287 s on 16 vCPUs (Intel Xeon)."]}